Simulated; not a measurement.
{"formula": "Sr2SnSi2", "space_group": "Cmmm", "property": "orbital make-up of the electronic states", "method": {"name": "r²SCAN, with Löwdin's projections of the states", "program": "our DFT code", "known_error": "In our tests on 61 crystals, our DFT code and VASP agreed within 0.05 eV on a centre and 1 point on a share nine times in ten, but another choice of orbitals often changes a share by 10 to 60% of itself, and typically moves a centre by 0.1 eV, or by 0.3 for an early metal's d and 0.7 for a metal's p."}, "notes": ["Our DFT code projects the states on free atoms' orbitals, made orthogonal by Löwdin's method, and our own script averages over energy, so counts and shares are approximate.", "A shell's centre is the mean energy of the middle 80% of its filled states, over all its element's atoms, and its marks are the means around their 10% and 90% points. Its count includes its share of the bonds, so a formally empty shell has one too.", "Energies are from the Fermi level, and states are counted down to −17 eV. A shell may have gaps between its marks, so its centre is a mean and needn't be a level. Weight in a distant band can pull a mark far out, and the centre too.", "Densities of states are of both spins, and are converged to about 5%, except beside narrow peaks and in dips. Those at the Fermi level are averaged over about 0.1 eV, so beside a steep edge they take in its tail.", "The rest of the states lies in shells that aren't named, such as most elements' outer s, or in no orbital, as between the atoms. Most metals' empty p shells aren't projected on, so their neighbours' counts and shares take in part of that weight.", "The empty d shell of Sr is projected on for the shares, and not for the counts.", "The d shell of Sr is wide enough to take in part of the neighbours' states, so its weight at the Fermi level can be too high.", "These states are calculated without spin–orbit coupling, which would split Sn 5p."], "structure": {"cell": {"a": 3.904, "b": 14.781, "c": 4.686}, "sites": [["Sr", "4i", 0, 0.1283, 0], ["Sn", "2c", 0.5, 0, 0.5], ["Si", "4j", 0, 0.2963, 0.5]], "relaxed_in": "r²SCAN", "starting_structure": "a calculated one, made by putting other elements into a structure from the Materials Project or the Crystallography Open Database and relaxing it with the learned potential PET-OMat"}, "values": {"filled_shells": {"Sn 5s": {"electrons_per_atom": 1.7, "centre_eV": -6.92, "lower_mark_eV": -8.3, "upper_mark_eV": -2.6}, "Sn 5p": {"electrons_per_atom": 3.2, "centre_eV": -1.94, "lower_mark_eV": -4.7, "upper_mark_eV": -0.6}, "Si 3p": {"electrons_per_atom": 3.3, "centre_eV": -3.02, "lower_mark_eV": -7.3, "upper_mark_eV": -0.9}}, "states_at_the_fermi_level_per_eV_per_atom": 0.3, "mean_states_per_eV_per_atom_in_ranges_from_the_fermi_level": {"−1.5 to 0 eV": 0.42, "−0.3 to 0 eV": 0.3, "0 to 0.3 eV": 0.37, "0 to 1.5 eV": 0.42}, "shares_at_the_fermi_level_percent": {"Sr 4d": 34, "Si 3p": 31, "Sn 5p": 23, "Sn 5s": 5, "the rest": 8}, "states_at_the_fermi_level_per_eV_per_atom_of_its_element": {"Sr 4d": 0.25, "Sn 5s": 0.07, "Sn 5p": 0.34, "Si 3p": 0.23}}, "ground_state": {"method": "r²SCAN", "program": "our DFT code", "energy_above_hull_meV_per_atom": 53, "magnetic_order": "none"}, "notes_on_the_results": {"notes": ["Within 1.5 eV of the Fermi level the density of states, per eV and atom and averaged over about 0.1 eV, is highest (0.55) at the lower end of that range. Within 1.5 eV of the Fermi level it is lowest (0.30) at −0.10 eV."]}, "run_times": {"this_property": ["Our DFT code, r²SCAN single point with density of states, 2 runs (5 atoms, 800 k-points, 4,046-point k-mesh for the density of states): 19 to 20 s each on 16 vCPUs (AMD EPYC).", "Of these, the runs added for the analysis of the shells (methods run: r²SCAN) used 5.3 vCPU-minutes.", "Of these, the runs added for the analysis of the Fermi level (methods run: r²SCAN) used 5.1 vCPU-minutes.", "A calculation may also rest on runs that weren't added for it."]}}